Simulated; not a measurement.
{"formula": "Y3PdAl2", "space_group": "P4/mmm", "property": "orbital make-up of the electronic states", "method": {"name": "r²SCAN, with Löwdin's projections of the states", "program": "our DFT code", "known_error": "In our tests on 61 crystals, our DFT code and VASP agreed within 0.05 eV on a centre and 1 point on a share nine times in ten, but another choice of orbitals often changes a share by 10 to 60% of itself, and typically moves a centre by 0.1 eV, or by 0.3 for an early metal's d and 0.7 for a metal's p."}, "notes": ["Our DFT code projects the states on free atoms' orbitals, made orthogonal by Löwdin's method, and our own script averages over energy, so counts and shares are approximate.", "A shell's centre is the mean energy of the middle 80% of its filled states, over all its element's atoms, and its marks are the means around their 10% and 90% points. Its count includes its share of the bonds, so a formally empty shell has one too.", "Energies are from the Fermi level, and states are counted down to −12 eV, or −17 for Y 4d and Al 3p. A shell may have gaps between its marks, so its centre is a mean and needn't be a level. Weight in a distant band can pull a mark far out, and the centre too.", "Densities of states are of both spins, and are converged to about 5%, except beside narrow peaks and in dips. Those at the Fermi level are averaged over about 0.1 eV, so beside a steep edge they take in its tail.", "The rest of the states lies in shells that aren't named, such as most elements' outer s, or in no orbital, as between the atoms. Most metals' empty p shells aren't projected on, so their neighbours' counts and shares take in part of that weight.", "The d shell of Y is wide enough to take in part of the neighbours' states, so its weight in the filled states and at the Fermi level can be too high."], "structure": {"cell": {"a": 3.563, "c": 10.773}, "sites": [["Y", "1a", 0, 0, 0], ["Y", "2g", 0, 0, 0.3427], ["Pd", "1d", 0.5, 0.5, 0.5], ["Al", "2h", 0.5, 0.5, 0.1703]], "relaxed_in": "r²SCAN", "starting_structure": "a calculated one from the Alexandria database"}, "values": {"filled_shells": {"Y 4d": {"electrons_per_atom": 2.1, "centre_eV": -2.2, "lower_mark_eV": -4.9, "upper_mark_eV": -0.4}, "Pd 4d": {"electrons_per_atom": 9.3, "centre_eV": -3.41, "lower_mark_eV": -4.0, "upper_mark_eV": -2.5}, "Al 3p": {"electrons_per_atom": 2.2, "centre_eV": -2.2, "lower_mark_eV": -4.9, "upper_mark_eV": -0.7}}, "states_at_the_fermi_level_per_eV_per_atom": 0.36, "mean_states_per_eV_per_atom_in_ranges_from_the_fermi_level": {"−1.5 to 0 eV": 0.51, "−0.3 to 0 eV": 0.37, "0 to 0.3 eV": 0.4, "0 to 1.5 eV": 0.88}, "shares_at_the_fermi_level_percent": {"Y 4d": 57, "Al 3p": 22, "Pd 4d": 7, "the rest": 13}, "states_at_the_fermi_level_per_eV_per_atom_of_its_element": {"Y 4d": 0.41, "Pd 4d": 0.16, "Al 3p": 0.24}}, "ground_state": {"method": "r²SCAN", "program": "our DFT code", "energy_above_hull_meV_per_atom": 42, "magnetic_order": "none"}, "notes_on_the_results": {"notes": ["Within 1.5 eV of the Fermi level the density of states, per eV and atom and averaged over about 0.1 eV, is highest (1.30) at +1.20 eV. Within 1.5 eV of the Fermi level it is lowest (0.36) at −0.05 eV."]}, "run_times": {"this_property": ["Our DFT code, r²SCAN single point with density of states (6 atoms, 400 k-points, 1,944-point k-mesh for the density of states): 29 s on 4 vCPUs (AMD EPYC)."]}}